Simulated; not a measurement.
{"formula": "Y3Au3Bi4", "space_group": "I-43d", "property": "point defect", "of": {"defect": "Ba on Au's site"}, "method": {"name": "r²SCAN+rVV10 supercell at one k-point, searched from several starting structures in PBEsol, corrected for its size, and set against HSE06's band edges", "program": "VASP 6.6.1, with our DFT code for the band edges and the permittivity, and pydefect 0.10.1 for the correction"}, "notes": ["Charges from +1 to −3 were calculated, in a supercell of 60 atoms whose images lie 10.1 Å apart. There, at one mean-value k-point, away from Γ, VASP relaxed 23 defect structures with PBEsol, and then, with r²SCAN+rVV10, the best at each charge that the defect held. A relaxation stops, often at its first step in the second functional, once it is predicted to gain under 4 meV more in the first or 8 meV in the second, and that gain is counted. One that runs out of steps may have up to 50 meV left. The size correction (after Kumagai and Oba) uses a static permittivity of 38.", "This Ba has its usual valence at a charge of +1, so at −1 the last electrons may be trapped on the host's atoms beside it. Only the nearest neighbours are listed, so longer bonds may be left out.", "The remaining notes are on the crystal's structure and ground state.", "Without spin–orbit coupling, the gap in r²SCAN+rVV10 of a compound of Pb, Bi or Po can be far wider than the real one, as it is in PbTe and Bi₂Te₃.", "With spin–orbit coupling a gap in r²SCAN+rVV10 is usually too narrow, so it needn't be nearer the real one than the gap without."], "caution": "Some of these results are doubtful; see the notes after them.", "structure": {"cell": {"a": 10.061}, "sites": [["Y", "12a", 0.375, 0, 0.25], ["Au", "12b", 0.875, 0, 0.25], ["Bi", "16c", 0.0904, 0.0904, 0.0904]], "relaxed_in": "r²SCAN+rVV10", "starting_structure": "a calculated one from the Alexandria database"}, "values": {"stable_charges": null, "transition_levels": null, "formation_energy_with_fermi_level_at_valence_band_top_eV": null, "formation_energy_with_fermi_level_in_mid_gap_eV": null}, "ground_state": {"method": "r²SCAN+rVV10", "program": "our DFT code", "energy_above_hull_meV_per_atom": 0, "magnetic_order": "none"}, "notes_on_the_results": {"notes": ["The band edges are HSE06's, by our DFT code, 0.7 eV apart. Aligned by the mean electrostatic potential, HSE06's valence-band top lies 0.11 eV below r²SCAN+rVV10's, and its conduction-band bottom 0.07 eV above r²SCAN+rVV10's, whose gap is 0.57 eV with the supercell's settings. These values leave out spin–orbit coupling, which narrows the ground state's gap by 0.18 eV. Unless it is said below, a deep level stays put while those edges move, so its depth changes by that edge's shift.", "The defect's levels aren't settled, since at a charge of −3 the whole cell rearranged. Started from the same rearrangement, the perfect supercell gains nothing that matters in PBEsol, so the rearrangement is the defect's own, and reaches too far for this cell.", "The study goes on without counting those runs of the defect, so none of the numbers below is settled. As the Fermi level rises through the gap, the defect's charge goes from +1 to −1. (+1/−1) lies 0.53 eV above the valence-band top and 0.21 eV below the conduction-band bottom. It takes more than one electron at once (negative U), and there the charge 0 lies 0.17 eV higher.", "At a charge of +1, it has 2 Y at 3.01 to 3.64 Å, 6 Bi at 3.14 to 3.64 Å and 1 Au at 3.60 Å, where Au had 4 Bi at 2.85 Å and 4 Y at 3.08 Å (of which 2 Y are now 3.68 to 4.12 Å away), and lies 1.2 Å off the site, and one Y atom has moved 1.1 Å away from the defect's site. At a charge of −1, it has 2 Au at 3.11 to 3.17 Å, 4 Y at 3.20 to 4.04 Å and 6 Bi at 3.30 to 3.78 Å, where Au had 4 Bi at 2.85 Å and 4 Y at 3.08 Å (of which 1 Y is now 4.60 Å away), and lies 1.7 Å off the site, and one Bi atom has moved 2.2 Å off its site, and two Bi have formed a bond of 3.18 Å.", "Formation energy, not settled: 5.61 eV with the Fermi level in mid-gap (5.23 eV at the valence-band top and 5.55 eV at the conduction-band bottom), under the conditions of growth that favour the defect most, with chemical potentials, counted from the elements at 0 K, of −2.46 eV for Ba and −0.25 eV for Au, in equilibrium with solid YAu₃ from the Materials Project, solid YBi from the Materials Project and solid BaAuBi.", "At a charge of 0 the defect can capture an electron from the conduction-band bottom, which frees 0.39 eV. Its luminescence isn't settled, since its levels aren't, so these numbers are only for information. The atoms then move, by 2.7 amu^½ Å in mass-weighted distance, and give 0.07 eV to phonons, so the emission peaks at 0.32 eV. They relax too little within the cell for the phonons' energy to be told from noise, but by a classical estimate the band is 0.14 eV wide at half its height at 300 K. As it came, that energy is 11 meV, for a Huang–Rhys factor of 6.3, which is only for information. The two states' parabolas cross 0.38 eV up, which is the classical barrier to capture without light. Any error in HSE06's gap passes into these energies. This capture is at the level (0/−1), 0.36 eV above the valence-band top and 0.39 eV below the conduction-band bottom. That isn't among the levels above, since the state at a charge of 0 misses being stable by 0.17 eV where it comes nearest. In that state, with one unpaired electron, it has 2 Au at 3.14 to 3.19 Å, 4 Y at 3.20 to 4.06 Å and 6 Bi at 3.28 to 3.79 Å, where Au had 4 Bi at 2.85 Å and 4 Y at 3.08 Å (of which 1 Y is now 4.59 Å away), and lies 1.7 Å off the site, and one Bi atom has moved 2.2 Å off its site, and two Bi have formed a bond of 3.18 Å.", "At a charge of −3 at least one starting structure didn't settle, or rearranged the whole cell, and is left out.", "These further numbers aren't settled. Another state at a charge of −3 isn't counted, since the whole cell rearranged. If it is counted, then by r²SCAN+rVV10's own states, at +1, 0, −1, −2 and −3, the uncounted state at a charge of −3 misses being stable by 0.63 eV. A carrier in a wide orbital is counted from its band edge there, and moves with it from r²SCAN to HSE06. The energy of so spread an electron depends on the cell. At its one k-point, the perfect crystal's lowest empty level lies 0.47 eV above the conduction-band bottom.", "The remaining notes are on the crystal's structure and ground state.", "The ground state's band edges weren't searched for again with spin–orbit coupling, so its gap with that may be too wide."], "on_the_method": {"known_error": "Twenty donors' levels were 0.15 eV from measured ones on average, but the seven deeper than 0.1 eV were 0.4 off and the worst 1.4; formation energies were 0.5 eV off for Schottky and Frenkel pairs, nearly all in halides, and a like calculation of neutral oxygen vacancies was 0.8 eV off."}}, "run_times": {"this_property": ["Our DFT code, r²SCAN single point, 2 runs (20 atoms): 17 s (3×3×3 k-mesh) and 31 s (5×5×5 k-mesh) on 4 vCPUs (AMD EPYC).", "Our DFT code, r²SCAN single point with band energies, 3 runs (20 atoms, 4×4×4 k-mesh): from 13 s (bands at 20 k-points) to 18 s (bands at 19 k-points) on 16 vCPUs (AMD EPYC), summing to 47 s.", "Our DFT code, r²SCAN single point with band energies (20 atoms, 32 k-points, bands at 4 k-points): 23 s on 4 vCPUs (AMD EPYC).", "Our DFT code, HSE06 single point with band energies (20 atoms, 3×3×3 k-mesh, bands at 3 k-points): 2.8 min on 16 vCPUs (AMD EPYC).", "Our DFT code, r²SCAN DFPT Γ-point phonons, permittivity and Born charges with their ground state (20 atoms, 5×5×5 k-mesh, further k-points of its own for the field's response): 4.3 min on 16 vCPUs (AMD EPYC).", "pydefect, finite-size charge corrections, 26 runs: 2 to 3 s each on 4 vCPUs (AMD EPYC), summing to 59 s.", "Its runs, timed or not, include those on the perfect crystal, and any on an element, but not those behind its hull of competing phases."]}}